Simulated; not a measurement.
{"formula": "Ba2MnPtO6", "space_group": "P-3m1", "property": "magnetocrystalline anisotropy and orbital moments", "method": {"name": "r²SCAN with spin–orbit coupling, in the projected form, by second variation", "program": "dft", "known_error": "On insulators with first-row d³ or high-spin d⁵ ions in our tests, it missed the measured anisotropy by up to 0.35 meV per magnetic atom. On eight of those in the DFT code, second variation missed by up to 0.13 meV, which was half of that crystal's measured value, and gave the wrong sign for one with a tiny anisotropy. r²SCAN has no unique form for spins that can tilt. On 60 random magnets with small cells, in the DFT code but with older PAW data and coarser k-meshes, the spin–orbit part in its multicollinear form, which we trust less, differed from the projected form's by a median of 21%, and had the other sign for 6. In the projected form, second variation came within 10% of self-consistent runs for 56 of the 58 of those that had both."}, "notes": ["These values belong to the calculated collinear order, which may well not be the real one, and another order would have others.", "Spin–orbit coupling is added to the collinear state by second variation. In r²SCAN the spin moments within atomic spheres are Mn ±2.47 μB. This calculation leaves out the U, so its moments and gap differ from the ground state's. Without spin–orbit coupling, and on a rough k-mesh, the gap is about 2.4 eV.", "With so heavy an element, second variation can be a third off a self-consistent result.", "None of the insulators with first-row d³ or high-spin d⁵ ions that we set against measurement had a measured anisotropy over 0.3 meV per magnetic atom. Where the calculated one was larger, PBE and r²SCAN have differed by as much as a factor of two or three.", "The anisotropy is for 0 K, and includes the dipolar energy. We haven't tested the orbital moments against measurements.", "The remaining notes are on the crystal's structure and ground state.", "In our tests on oxides, the gap in r²SCAN with a U missed measured ones by 0.5 eV on average, and was about as often too wide as too narrow.", "r²SCAN+U can choose the wrong magnetic order, or give one to a crystal that really has none."], "values": {"anisotropy_constant_MJ_per_m3": -1.1, "anisotropy_energy_meV_per_magnetic_atom": -1.0, "easy_plane_at_right_angles_to": "c", "direction_is_clear_of_the_known_error": true, "orbital_moments_μB": {"spins along c": {"Mn": 0.0}, "spins along a": {"Mn": -0.024}}}, "structure": {"cell": {"a": 5.712, "c": 5.12}, "sites": [["Ba", "2d", "1/3", "2/3", 0.2364], ["Mn", "1a", 0, 0, 0], ["Pt", "1b", 0, 0, 0.5], ["O", "6i", 0.1511, 0.8489, 0.7667]], "relaxed_in": "r²SCAN+U (U = 1.7 eV on Mn)", "starting_structure": "a calculated one from the Alexandria database"}, "ground_state": {"method": "r²SCAN+U", "program": "dft", "energy_above_hull_meV_per_atom": 16, "magnetic_order": "antiferromagnetic"}, "notes_on_the_results": {"notes": ["In the calculated order, spins are opposed in all of the Mn–Mn pairs at 5.12 Å and in 2/3 at 5.71 Å. The real crystal's pattern can be another.", "The spins lie in the plane at right angles to c. Along c they cost 1.00 meV per magnetic atom more, so K = −1.10 MJ/m³. The order has less symmetry than the crystal, and this is for the domain whose spins are reversed by the shortest step along [110] and kept by that along a.", "In meV per magnetic atom, the energy along a less that along c is made of −0.99 from spin–orbit coupling in second variation and −0.01 from the dipolar fields between the atoms (without a sample's shape). Half the change in each element's spin–orbit energy is Ba +0.05, Mn −0.62, Pt −0.42, O +0.02. That splits what two elements cause together equally between them, and would add up to the first part if second order were exact.", "Orbital moments are means over a site's atoms, projected on orthogonalised (Löwdin) atomic orbitals, in second variation, and positive where parallel to the atom's spin.", "The dipolar part is summed over the spin density of the run without spin–orbit coupling. It leaves out each atom's field on itself, taking an atom to be all the points that lie nearest to it.", "In its projected form, r²SCAN sees the spin density only along the direction that is being tested, so a tilt of the spins away from that direction has no exchange field.", "The finest k-mesh has 288 points, with a smearing of 0.05 eV. The directions are compared by their free energies at that smearing. The PAW data and the cutoff, of 627 eV, are the defaults of the DFT code."]}, "run_times": {"this_property": ["r²SCAN single point (20 atoms, 36 k-points, spin-polarised): 58 s on 4 vCPUs (Intel Xeon).", "NumPy and SciPy, dipolar sum over the spin density: 42 s on 4 vCPUs (Intel Xeon).", "r²SCAN single point with force-theorem magnetic anisotropy, continued from the converged state, 2 runs (20 atoms, 36 k-points, spin-polarised): 3.8 min and 12 min (288-point k-mesh for the non-self-consistent bands) on 4 vCPUs (Intel Xeon).", "Together these used 70 vCPU-minutes."]}}